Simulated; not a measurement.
{"subject": "Diffusion of one O adatom on Cu(111)", "series": ["Adatoms on Cu(111), in which the adatom changes", "O adatoms on metals' close-packed faces, in which the substrate's metal changes"], "substrate": "The cell has Cu₆₄ and one adatom, in 10.07 × 10.07 Å at 60°, and is 21.7 Å high. It was cut from the fcc crystal (a = 3.561 Å in r²SCAN+rVV10), with close-packed rows along x, and its lowest 32 atoms are held. The clean slab was relaxed in each semilocal method, also from one random shake, which found nothing lower by over 0.02 eV. No other reconstruction was tried, whatever the real face does.", "method": {"r²SCAN+rVV10": "Plane-wave PAW in the DFT code, with a cutoff of 570 eV (the middle of a smooth one), 3 × 3 k-points centred on Γ, Gaussian smearing of 0.15 eV extrapolated to zero, and a dipole correction. Sites and saddles were run without spin, unless a test of each found a lower magnetic state. Each site and saddle is converged to 0.03 eV/Å on DFT's own forces, and each saddle's DFT curvature along its path is negative or nearly zero, unless a doubt says otherwise. Forces had an SCF tolerance of 1e-6 eV an atom, which is looser than the default. Each energy had the default, and the program's search for lower electronic states.", "PBEsol": "Converged in the same way at its own lattice constant (+0.1%), with a cutoff of 510 eV. Its points began at r²SCAN+rVV10's, and it had no search of its own for other sites or paths.", "RPBE": "Converged in the same way at its own lattice constant (+3.2%), with a cutoff of 510 eV. Its points began at r²SCAN+rVV10's, and it had no search of its own for other sites or paths.", "search": "The learned potential PET-MAD-S v1.6.0 and then PET-OMAD-S v1.0.0, corrected to this case's 9 r²SCAN+rVV10 points, proposed the structures. From 6 unlike places it found 2 sites and traced 2 paths between sites. Exchange with the surface's atoms isn't covered. Every energy here is DFT's, but which sites a saddle joins, and the stability of each point in other directions, rest on that corrected potential.", "left_out": "The energies have no zero-point or thermal part, and no spin–orbit coupling. The cell is neutral, and the surface has no defects but those named."}, "known_errors": ["Against 87 measured barriers on flat faces, mostly of metals, r²SCAN+rVV10's median error is 26% (0.08 eV), more often too high than too low, which misses our mark of 20%. Between cases that share an adatom or a substrate and differ by over 0.1 eV, it has the right order in 169 of 186 pairs, with a mean error of 47% of the mean difference. The measurements have errors too, and those of different laboratories sometimes differ severalfold. On the 67 that all three have, the median errors are 25% in r²SCAN+rVV10, 26% in PBEsol and 19% in RPBE.", "Against 26 measured adsorption energies of metal atoms, nearly all on metals, r²SCAN+rVV10's median error is 26% (0.53 eV; always guessing the measured median gives 15%), and it binds too strongly in 21. That misses our mark of 10%.", "A harder search from other starts, begun on another potential, was made for 24 random cases of this sort. It changed none of 31 barriers by over 0.03 eV, and 2 more had a value in only one of the searches. Rearranged structures are only met by chance, and it met one over 0.1 eV below the usual search's lowest in 1 of those cases. In one its lowest site was 1.6 eV (20%) higher.", "In 15 random cases on flat metals, two more layers with a finer k-mesh and more vacuum changed barriers by a mean of 0.01 eV (2% of their mean size) and at most 0.03 eV, and adsorption energies by a mean of 0.04 eV (1% or less of their mean size) and at most 0.14 eV. In 1 case the larger cell gave no barrier. In one more the two cells' lowest sites were unlike structures, 2.8 eV apart.", "In 11 random cases on flat metals, a wider cell changed barriers by a mean of 0.01 eV (3% of their mean size) and at most 0.07 eV, and adsorption energies by a mean of 0.04 eV (1% of their mean size) and at most 0.11 eV. In one more the two cells' lowest sites were unlike structures, 1.1 eV apart."], "meanings": "An adsorption energy is from the clean slab and the free atom, and is negative where the atom binds. A barrier for hopping is the highest saddle on the lowest route that was found from the adatom's lowest site to a copy of it, less that site's energy. A structure counts as rearranged, and not as a site, if an atom of the slab has left its place, or if the adatom lies over 2 Å below where it would touch the slab from above (by covalent radii).", "energies_eV": {"barrier for hopping, in the easiest direction": {"r²SCAN+rVV10": 0.399, "PBEsol": 0.4, "RPBE": 0.373}, "adsorption energy": {"r²SCAN+rVV10": -4.575, "PBEsol": -5.01, "RPBE": -4.159}}, "agreement_between_methods": ["The barrier for hopping spans 0.027 eV among these 3 methods, or 7% of their mean size.", "The adsorption energy spans 0.851 eV among these 3 methods, or 19% of their mean size.", "They agree on the sign of each energy that more than one of them gives."], "rates_per_second": {"about": "At 25, 100, 250 and 400 °C, for crossing one copy of that saddle from the site that its barrier counts from, by transition-state theory with no tunnelling or recrossing. Every method takes r²SCAN+rVV10's prefactors, which treat the adatom alone, on a held slab, as a quantum harmonic oscillator. The prefactors haven't been checked against measurements, and an error of 0.1 eV in a barrier changes a rate 49-fold at 25 °C and 5.6-fold at 400 °C.", "hopping, in the easiest direction": {"prefactor": "9.5e12, 9.3e12, 9.2e12, 9.1e12 (from vibrations of 11.7, 11.7 and 14.0 THz at the site, and 14.0 and 15.0 THz across the saddle)", "r²SCAN+rVV10": "1.7e6, 3.8e7, 1.3e9, 9.4e9", "PBEsol": "1.6e6, 3.7e7, 1.3e9, 9.2e9", "RPBE": "4.7e6, 8.6e7, 2.3e9, 1.5e10", "fastest_over_slowest": "2.9, 2.3, 1.8, 1.6"}}, "routes_in_r²SCAN+rVV10": {"barrier for hopping, in the easiest direction": "Routes of this height span the whole plane. On the corrected potential one of them has 2 moves, of 1.5 and 1.5 Å, and advances by (2.5, 0.0) Å."}, "sites_and_saddles_in_r²SCAN+rVV10": {"lowest site": {"place": "an fcc hollow (above no atom of the second layer)", "nearest_neighbours_A": "3 Cu at 1.87", "height_over_the_clean_slab's_outermost_atom_A": 1.16, "most_displaced_atom_of_the_slab": "Cu, by 0.12 Å", "adatom's_Bader_charge_e": -1.0, "adatom's_Hirshfeld_moment_muB": 0.0, "change_in_the_work_function_eV": 0.21, "atoms_around_the_adatom_A": "O 0.00 0.00 0.00; Cu 0.00 1.53 -1.07; Cu 1.33 -0.77 -1.07; Cu -1.33 -0.77 -1.07; Cu 2.55 1.47 -1.18; Cu 0.00 -2.95 -1.18; Cu -2.55 1.47 -1.18; Cu 1.25 0.72 -3.17; Cu 0.00 -1.45 -3.17; Cu -1.25 0.72 -3.17; Cu 2.53 -2.92 -1.18; Cu 1.26 3.66 -1.18; Cu -1.26 3.66 -1.18; Cu -2.53 -2.92 -1.18; Cu -3.80 -0.73 -1.18; Cu 3.80 -0.73 -1.18"}, "saddle of the hop": {"energy_over_the_lowest_site_eV": 0.399, "place": "a bridge", "nearest_neighbours_A": "2 Cu at 1.83", "height_over_the_clean_slab's_outermost_atom_A": 1.16, "most_displaced_atom_of_the_slab": "Cu, by 0.18 Å", "adatom's_Bader_charge_e": -1.0, "adatom's_Hirshfeld_moment_muB": 0.0, "change_in_the_work_function_eV": 0.2, "adatom's_rough_share_of_the_motion_along_the_path": 0.87, "atoms_around_the_adatom_A": "O 0.00 0.00 0.00; Cu -0.74 1.23 -1.13; Cu 0.69 -1.26 -1.13; Cu 1.77 1.02 -1.04; Cu -1.85 -1.07 -1.06; Cu 0.58 0.34 -3.18; Cu 3.17 -1.13 -1.17; Cu 0.60 3.31 -1.17; Cu -0.67 -3.34 -1.17; Cu -3.23 1.09 -1.17; Cu -0.66 -1.84 -3.18; Cu -1.92 0.35 -3.18; Cu 1.88 -3.33 -1.19; Cu -1.95 3.30 -1.19; Cu -0.66 2.53 -3.19; Cu 1.86 -1.84 -3.19"}, "other site 1": {"energy_over_the_lowest_site_eV": 0.12, "place": "an hcp hollow (above an atom of the second layer)", "nearest_neighbours_A": "3 Cu at 1.88", "height_over_the_clean_slab's_outermost_atom_A": 1.21, "most_displaced_atom_of_the_slab": "Cu, by 0.11 Å", "adatom's_Bader_charge_e": -1.0, "adatom's_Hirshfeld_moment_muB": 0.0, "change_in_the_work_function_eV": 0.23, "atoms_around_the_adatom_A": "O 0.00 0.00 0.00; Cu 0.00 -1.51 -1.11; Cu -1.31 0.76 -1.11; Cu 1.31 0.76 -1.11; Cu 0.00 2.95 -1.22; Cu -2.55 -1.47 -1.22; Cu 2.55 -1.47 -1.22; Cu 0.00 0.00 -3.22; Cu -2.53 2.92 -1.22; Cu 2.53 2.92 -1.22; Cu -3.79 0.73 -1.22; Cu 1.26 -3.65 -1.22; Cu 3.79 0.73 -1.22; Cu -1.26 -3.65 -1.22; Cu 1.26 2.17 -3.22; Cu 1.25 -2.17 -3.22; Cu -2.51 0.01 -3.22; Cu 2.51 0.01 -3.22; Cu -1.26 2.17 -3.22; Cu -1.25 -2.17 -3.22"}}, "clean_surface": {"work_function_eV": {"r²SCAN+rVV10": 4.93, "PBEsol": 4.93, "RPBE": 4.6}, "top_layer's_d_band_centre_from_the_Fermi_level_eV": {"r²SCAN+rVV10": {"Cu": -2.63}}}, "free_atom": {"moment_muB": {"r²SCAN+rVV10": 2.0, "PBEsol": 2.0, "RPBE": 2.0}}, "run_times": ["r²SCAN+rVV10 relaxation of a bulk metal in the DFT code (1 atoms): 8 s on 8 vCPUs (AMD EPYC).", "r²SCAN+rVV10 relaxation of a clean slab (64 atoms): 268 s on 16 vCPUs (AMD EPYC).", "search for sites and paths on the learned potential PET-MAD-S v1.6.0 (65 atoms): 99 s on 8 vCPUs (AMD EPYC).", "r²SCAN+rVV10 single points that steer the search in the DFT code, 2 runs (65 atoms): 46 to 146 s each on 16 vCPUs (AMD EPYC, Intel Xeon).", "search for sites and paths on the learned potential PET-OMAD-S v1.0.0, corrected to the DFT points so far, 2 runs (65 atoms): 81 to 91 s each on 8 vCPUs (AMD EPYC, Intel Xeon).", "r²SCAN+rVV10 points that settle a minimum, and its search for lower states, in the DFT code, 2 runs (65 atoms): 508 to 532 s each on 16 vCPUs (AMD EPYC).", "r²SCAN+rVV10 points that settle a saddle, and its search for lower states, in the DFT code (65 atoms): 673 s on 16 vCPUs (Intel Xeon).", "r²SCAN+rVV10 single point of a clean slab, with the search for lower states, in the DFT code (64 atoms): 580 s on 16 vCPUs (AMD EPYC).", "r²SCAN+rVV10 states of a free atom in the DFT code (1 atoms): 51 s on 8 vCPUs (AMD EPYC).", "r²SCAN+rVV10 single points for the adatom's vibrations in the DFT code, 2 runs (65 atoms): 308 to 313 s each on 16 vCPUs (AMD EPYC, Intel Xeon).", "PBEsol relaxation of a bulk metal in the DFT code (1 atoms): 7 s on 8 vCPUs (AMD EPYC).", "PBEsol relaxation of a clean slab, 2 runs (64 atoms): 11 to 136 s each on 16 vCPUs (AMD EPYC).", "PBEsol single point of a clean slab, with the search for lower states, in the DFT code (64 atoms): 223 s on 16 vCPUs (AMD EPYC).", "PBEsol states of a free atom in the DFT code (1 atoms): 16 s on 8 vCPUs (AMD EPYC).", "PBEsol points that settle a minimum, and its search for lower states, in the DFT code, 2 runs (65 atoms): 254 to 261 s each on 16 vCPUs (AMD EPYC, Intel Xeon).", "PBEsol points that settle a saddle, and its search for lower states, in the DFT code (65 atoms): 619 s on 16 vCPUs (Intel Xeon Platinum 8375C).", "RPBE relaxation of a bulk metal in the DFT code (1 atoms): 6 s on 8 vCPUs (AMD EPYC).", "RPBE relaxation of a clean slab, 2 runs (64 atoms): 14 to 157 s each on 16 vCPUs (AMD EPYC).", "RPBE single point of a clean slab, with the search for lower states, in the DFT code (64 atoms): 282 s on 16 vCPUs (AMD EPYC).", "RPBE states of a free atom in the DFT code (1 atoms): 16 s on 8 vCPUs (AMD EPYC).", "RPBE points that settle a minimum, and its search for lower states, in the DFT code, 2 runs (65 atoms): 202 to 466 s each on 16 vCPUs (AMD EPYC, Intel Xeon).", "RPBE points that settle a saddle, and its search for lower states, in the DFT code (65 atoms): 652 s on 16 vCPUs (Intel Xeon)."]}